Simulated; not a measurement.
{"formula": "Ag2Al2TeS3", "space_group": "C2", "property": "point defect", "of": {"defect": "S vacancy", "site": ["S", "4c", 0.2496, 0.2874, 0.6989]}, "method": {"name": "HSE06 supercell at one k-point, with the atoms held where r²SCAN left them after a search in PBEsol, and corrected for its size", "program": "VASP 6.6.1, with our DFT code for the band gap and the permittivities, and pydefect 0.10.1 for the correction", "known_error": "Seven anion vacancies' levels were 0.5 eV from measured ones on average."}, "notes": ["Only the nearest neighbours are listed, so longer bonds may be left out.", "The remaining notes are on the crystal's structure and ground state.", "r²SCAN puts Cu's and Ag's filled d levels too high, so such a compound's gap is typically 0.6 to 1.1 eV too narrow, and can close."], "caution": "Some of these results are doubtful; see the notes after them.", "structure": {"cell": {"a": 12.043, "b": 5.796, "c": 6.028, "beta": 117.45}, "sites": [["Ag", "4c", 0.1412, 0, 0.8708], ["Al", "4c", 0.1313, 0.544, 0.3967], ["Te", "2a", 0, 0.3008, 0], ["S", "2b", 0, 0.7446, 0.5], ["S", "4c", 0.2496, 0.2874, 0.6989]], "relaxed_in": "r²SCAN", "starting_structure": "a calculated one from the Open Quantum Materials Database"}, "values": {"host_band_gap_eV": 2.6, "stable_charges": [2, 0, -1], "transition_levels": [{"charges": "+2/0", "above_valence_band_eV": 0.91, "below_conduction_band_eV": 1.69}, {"charges": "0/-1", "above_valence_band_eV": 2.28, "below_conduction_band_eV": 0.32}]}, "ground_state": {"method": "r²SCAN", "program": "our DFT code", "energy_above_hull_meV_per_atom": 49, "magnetic_order": "none"}, "notes_on_the_results": {"notes": ["Charges from +2 to −4 were calculated, in a supercell of 48 atoms whose images lie 10.7 Å apart. There, at one mean-value k-point, away from Γ, VASP relaxed 23 defect structures with PBEsol, and then, with r²SCAN, the best at each charge that the defect held. A relaxation stops, often at its first step in the second functional, once it is predicted to gain under 4 meV more in the first or 8 meV in the second, and that gain is counted. One that runs out of steps may have up to 50 meV left. The size correction (after Kumagai and Oba) uses a static permittivity of 8.0 to 8.7 by axis. Of two sites it is on the one that is lowest at a charge of +2, by 0.40 eV in PBEsol. Its other charges were started only there, and on another site its levels may differ.", "VASP then ran HSE06 on five of the defect's structures and on the perfect cell, with the atoms held. Those are the states that were stable in r²SCAN or might become so, and the hybrid hasn't tested any other charge. The valence-band top is the perfect cell's highest level, moved by r²SCAN's step from its k-point to the true top, and the gap of 2.6 eV is HSE06's by our DFT code. These values leave out spin–orbit coupling, which narrows the ground state's gap by 0.05 eV.", "As the Fermi level rises through the gap, the defect's charge goes from +2 to 0, then −1. (+2/0) lies 0.91 eV above the valence-band top and 1.69 eV below the conduction-band bottom. It takes more than one electron at once (negative U), and there the charge +1 lies 0.84 eV higher. (0/−1) lies 2.28 eV above the valence-band top and 0.32 eV below the conduction-band bottom.", "Counting from the valence-band top, the study from r²SCAN's energies, in the same gap, has (+2/0) at 0.82 eV; (0/−1) at 2.29 eV.", "At a charge of +2, one Al atom nearby moves 1.1 Å away from the site, and then has 2 S at 2.22 Å and 1 Te at 2.53 Å, while one other Al atom moves 1.0 Å away from the site. At a charge of 0, one Ag atom nearby moves 1.6 Å towards the site, and then has 1 Ag at 2.65 Å, 2 Al at 2.74 Å and 1 Te at 2.76 Å, while one other Ag atom moves 1.4 Å towards the site. At a charge of −1, with one unpaired electron and 66% of the atoms' spin on two Al, two Ag and one Te, one Ag atom nearby moves 1.7 Å towards the site, and then has 1 Ag at 2.63 Å, 2 Al at 2.64 to 2.67 Å and 1 Te at 2.77 Å, while one other Ag atom moves 1.5 Å towards the site.", "HSE06 often makes so wide a gap too narrow, by a few tenths of an eV or, in the widest, by over 2 eV, so levels may lie further from one edge or both than is given, and one just inside the true gap may be missed."]}, "run_times": {"this_property": ["Our DFT code, r²SCAN single point (8 atoms, 60 k-points): 9 s on 4 vCPUs (AMD EPYC).", "Our DFT code, HSE06 single point with band energies (8 atoms, 60 k-points, bands at 3 k-points): 64 s on 16 vCPUs (AMD EPYC).", "Our DFT code, r²SCAN single point with band energies (8 atoms, 5×5×5 k-mesh, bands at 4 k-points): 18 s on 4 vCPUs (AMD EPYC).", "Our DFT code, r²SCAN DFPT Γ-point phonons, permittivity and Born charges with their ground state (8 atoms, 96 k-points, further k-points of its own for the field's response): 30 s on 16 vCPUs (AMD EPYC).", "pydefect, finite-size charge corrections, 30 runs: 2 to 3 s each on 4 vCPUs (AMD EPYC), summing to 72 s.", "Its runs, timed or not, include those on the perfect crystal, and the semilocal search for the defect's structures."]}}